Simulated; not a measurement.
{"formula": "Mg2PN3", "space_group": "Cmc2_1", "property": "point defect", "of": {"defect": "O on N's site", "site": ["N", "8b", 0.1405, 0.1968, 0.5498]}, "method": {"name": "DD-RSH-CAM supercell at one k-point, with the atoms held where r²SCAN left them after a search in PBEsol, and corrected for its size", "program": "VASP 6.6.1, with our DFT code for the band gap and the permittivities, and pydefect 0.10.1 for the correction", "known_error": "Seventeen donors' levels were 0.19 eV from measured ones on average, but the six deeper than 0.1 eV were 0.4 off and the worst 1.7."}, "notes": ["VASP then ran DD-RSH-CAM on four of the defect's structures and on the perfect cell, with the atoms held. Those are the states that were stable in r²SCAN or might become so, and the hybrid hasn't tested any other charge. The valence-band top is the perfect cell's highest level, moved by r²SCAN's step from its k-point to the true top, and the gap of 6.0 eV is DD-RSH-CAM's by our DFT code. DD-RSH-CAM's share of exact exchange falls from 100% at short range to 25% at long range, which is the inverse of the crystal's electronic permittivity, and is half way between at 0.3 Å.", "Only the nearest neighbours are listed, so longer bonds may be left out.", "The remaining notes are on the crystal's structure and ground state.", "The gap in r²SCAN is typically 20 to 30% too narrow, by our tests."], "caution": "Some of these results are doubtful; see the notes after them.", "values": {"host_band_gap_eV": 6.02, "stable_charges": [1, -1], "transition_levels": [{"charges": "+1/-1", "above_valence_band_eV": 4.19, "below_conduction_band_eV": 1.82}]}, "structure": {"cell": {"a": 9.723, "b": 5.653, "c": 4.708}, "sites": [["Mg", "8b", 0.1633, 0.1662, 0], ["P", "4a", 0, 0.338, 0.478], ["N", "4a", 0, 0.3901, 0.1236], ["N", "8b", 0.1405, 0.1968, 0.5498]], "relaxed_in": "r²SCAN", "starting_structure": "a calculated one from the Materials Project"}, "ground_state": {"method": "r²SCAN", "program": "our DFT code", "energy_above_hull_meV_per_atom": 0, "magnetic_order": "none"}, "notes_on_the_results": {"notes": ["Charges from +1 to −1 were calculated, in a supercell of 72 atoms whose images lie 9.7 Å apart. There, at one mean-value k-point, away from Γ, VASP relaxed ten defect structures with PBEsol, and then, with r²SCAN, the best at each charge that the defect held. A relaxation stops, often at its first step in the second functional, once it is predicted to gain under 4 meV more in the first or 8 meV in the second, and that gain is counted. One that runs out of steps may have up to 50 meV left. The size correction (after Kumagai and Oba) uses a static permittivity of 7.4 to 12.8 by axis. Of two sites it is on the one that is lowest at a charge of +1, by 0.87 eV in PBEsol. Its other charges were started only there, and on another site its levels may differ.", "As the Fermi level rises through the gap, the defect's charge goes from +1 to −1. (+1/−1) lies 4.19 eV above the valence-band top and 1.82 eV below the conduction-band bottom. It takes more than one electron at once (negative U), and there the charge 0 lies 1.06 eV higher.", "Counting from the valence-band top, the study from r²SCAN's energies, in HSE06's gap of 5.1 eV, has (+1/−1) at 3.40 eV. That puts (+1/−1) 1.66 eV below HSE06's conduction-band bottom.", "At a charge of +1, it has 1 P at 1.64 Å and 3 Mg at 2.14 to 2.22 Å, where N had 1 P at 1.62 Å and 3 Mg at 2.07 to 2.14 Å. At a charge of −1, it has 4 Mg at 1.90 to 2.09 Å, where N had 1 P at 1.62 Å and 3 Mg at 2.07 to 2.14 Å, and lies 0.5 Å off the site, and one P atom has moved 1.0 Å away from the defect's site.", "At a charge of +1, DD-RSH-CAM leaves a force of 0.8 eV/Å, net of any in the perfect cell, on an atom, so that state might gain up to some tenths of an eV by relaxing."]}, "run_times": {"this_property": ["Our DFT code, r²SCAN DFPT permittivity and Born charges with their ground state (12 atoms, 72 k-points, further k-points of its own for the field's response): 5 s on 16 vCPUs (AMD EPYC).", "Our DFT code, RPA@r²SCAN dielectric matrix at one q-point with its ground state (12 atoms, 6 k-points, 1,161 empty bands, 150 eV screening cutoff): 40 s on 16 vCPUs (Intel Xeon).", "Our DFT code, DD-RSH-CAM single point (12 atoms, 48 k-points): 19 s on 16 vCPUs (AMD EPYC).", "Our DFT code, DD-RSH-CAM's screened stand-in single point with band energies (12 atoms, 48 k-points, bands at 5 k-points): 27 s on 16 vCPUs (AMD EPYC).", "Our DFT code, r²SCAN single point (12 atoms, 72 k-points): 4 s on 4 vCPUs (AMD EPYC).", "Our DFT code, HSE06 single point with band energies (12 atoms, 48 k-points, bands at 5 k-points): 20 s on 16 vCPUs (AMD EPYC).", "Our DFT code, r²SCAN single point with band energies (12 atoms, 126 k-points, bands at 4 k-points): 8 s on 4 vCPUs (AMD EPYC).", "Our DFT code, r²SCAN DFPT Γ-point phonons, permittivity and Born charges with their ground state (12 atoms, 72 k-points, further k-points of its own for the field's response): 19 s on 16 vCPUs (Intel Xeon).", "pydefect, finite-size charge corrections, 14 runs: 2 s each on 4 vCPUs, summing to 28 s.", "Its runs, timed or not, include those on the perfect crystal, and the semilocal search for the defect's structures."]}}